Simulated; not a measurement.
{"formula": "AgAuF4", "space_group": "I4/mcm", "property": "point defect", "of": {"defect": "Au vacancy"}, "method": {"name": "r²SCAN supercell at one k-point, searched from several starting structures in PBEsol, corrected for its size, and set against HSE06's band edges", "program": "VASP 6.6.1, with our DFT code for the band edges and the permittivity, and pydefect 0.10.1 for the correction", "known_error": "This sort of defect wasn't checked systematically, but donors' levels deeper than 0.1 eV were 0.4 eV from measured ones on average, and anion vacancies' 0.6 eV; formation energies were 0.5 eV off for Schottky and Frenkel pairs, nearly all in halides, and a like calculation of neutral oxygen vacancies was 0.8 eV off."}, "notes": ["Charges from +1 to −3 were calculated, in a supercell of 60 atoms whose images lie 10.5 Å apart. There, at one mean-value k-point, away from Γ, VASP relaxed 25 defect structures with PBEsol, and then, with r²SCAN, the best at each charge that the defect held. A relaxation stops, often at its first step in the second functional, once it is predicted to gain under 4 meV more in the first or 8 meV in the second, and that gain is counted. One that runs out of steps may have up to 50 meV left. The size correction (after Kumagai and Oba) uses a static permittivity of 5.6 to 6.9 by axis.", "At a charge of −1 or above, the vacancy's holes can bond the anions around it in many ways. So further starting structures brought those anions together, or moved one towards the empty site. The most promising new structures, if any, were also relaxed in r²SCAN, and count where it finds them clearly lower. A still lower one isn't ruled out.", "The remaining notes are on the crystal's structure and ground state.", "r²SCAN puts Cu's and Ag's filled d levels too high, so such a compound's gap is typically 1 to 2 eV too narrow, and can close."], "caution": "Some of these results are doubtful; see the notes after them.", "structure": {"cell": {"a": 5.731, "c": 10.746}, "sites": [["Ag", "4a", 0, 0, 0.25], ["Au", "4d", 0, 0.5, 0], ["F", "16l", 0.1709, 0.6709, 0.1277]], "relaxed_in": "r²SCAN", "starting_structure": "a measured one from the Crystallography Open Database"}, "values": {"host_band_gap_eV": 2.67, "stable_charges": [1, 0, -1, -2], "further_charges_may_be_stable": true, "transition_levels": [{"charges": "+1/0", "above_valence_band_eV": 0.26, "below_conduction_band_eV": 2.41}, {"charges": "0/-1", "above_valence_band_eV": 1.42, "below_conduction_band_eV": 1.25}, {"charges": "-1/-2", "above_valence_band_eV": 2.05, "below_conduction_band_eV": 0.61}], "formation_energy_with_fermi_level_at_valence_band_top_eV": {"+1": 1.29, "0": 1.55, "-1": 2.97, "-2": 5.02, "-3": 7.7}, "formation_energy_with_fermi_level_in_mid_gap_eV": 1.55, "growth_for_these_energies": {"favours_the_defect": "most", "chemical_potentials_from_elements_at_0_K_eV": {"Au": -1.57}, "in_equilibrium_with": ["solid AgF₂ from the Materials Project", "solid AgAuF₅ (structure by analogy)"]}, "opposite_growth": {"chemical_potentials_from_elements_at_0_K_eV": {"Au": 0.0}, "in_equilibrium_with": ["elemental Au"], "adds_to_formation_energy_eV": 1.57}, "unpaired_electrons": {"+1": 0, "0": 1, "-1": 2, "-2": 1}, "capture_of_a_carrier": {"charge_before": -1, "captures": "hole", "zero_phonon_line_eV": 1.42, "relaxation_energy_eV": 0.15, "mean_phonon_energy_meV": null, "huang_rhys_factor": null, "classical_barrier_to_nonradiative_capture_eV": null, "emission_peak_if_radiative_eV": 1.27, "emission_width_at_300_K_eV": 0.2}}, "ground_state": {"method": "r²SCAN", "program": "our DFT code", "energy_above_hull_meV_per_atom": 0, "magnetic_order": "none"}, "notes_on_the_results": {"notes": ["Aligned by the mean electrostatic potential, HSE06's valence-band top lies 0.91 eV below r²SCAN's, and its conduction-band bottom 0.59 eV above r²SCAN's, whose gap is 1.17 eV with the supercell's settings. These values leave out spin–orbit coupling, which narrows the ground state's gap by 0.03 eV. Unless it is said below, a deep level stays put while those edges move, so its depth changes by that edge's shift.", "At a charge of −2, with one unpaired electron, its 4 nearest F (at first 1.95 Å away) move about 0.45 Å outwards. At a charge of −1, with two unpaired electrons, its 4 nearest F (at first 1.95 Å away) move about 0.4 Å outwards. At a charge of 0, with one unpaired electron, its 4 nearest F (at first 1.95 Å away) move about 0.45 Å outwards. At a charge of +1, its 4 nearest F (at first 1.95 Å away) move about 0.45 Å outwards.", "At a charge of −1 the defect can capture a hole from the valence-band top, which frees 1.42 eV. The atoms then move, by 0.8 amu^½ Å in mass-weighted distance, and give 0.15 eV to phonons, so the emission peaks at 1.27 eV. Of that relaxation, 0.12 eV is the correction for the cell's size, mostly for the ions' polarisation beyond it. The motion and its forces are only those within the cell. They relax too little within the cell for the phonons' energy to be told from noise, but by a classical estimate the band is 0.20 eV wide at half its height at 300 K. As it came, that energy is 37 meV, for a Huang–Rhys factor of 3.9, which is only for information. The two states' parabolas cross 2.8 eV up, which is the classical barrier to capture without light. Any error in HSE06's gap passes into these energies. With so little relaxation the barrier can't be told from noise either. In our tests in GaN, this method's emission peaks were 0.15 to 0.9 eV too low.", "The closed shell at a charge of −3 didn't come out stable, but may be, since in r²SCAN the size correction and the valence-band top's move to HSE06's come to over two thirds of its level's height.", "F₂ is taken as no richer than at 1000 K and 1 bar, and all else is at 0 K. With the Fermi level less than 0.15 eV below the conduction-band bottom its energy is below zero, so it would form until it had pushed the Fermi level back.", "The size correction reaches 3.4 eV, so the energy at a charge of −2 and −3 is less sure. The level (+1/0) lies inside r²SCAN's own valence band, and would leave the gap if it moved with that edge to HSE06's. Each charge's spin was chosen at a k-point that splits degenerate levels, and in PBEsol unless another came close there, so a higher one may be the true one. HSE06 often makes so wide a gap too narrow, by a few tenths of an eV or, in the widest, by over 2 eV, so levels may lie further from one edge or both than is given, and one just inside the true gap may be missed. The edges' error also passes into the formation energies of charged states, and of those with a shallow or localised carrier."]}, "run_times": {"this_property": ["Our DFT code, r²SCAN single point, 2 runs (12 atoms): 8 s (75 k-points) and 9 s (245 k-points) on 4 vCPUs (AMD EPYC).", "Our DFT code, HSE06 single point with band energies (12 atoms, 5×5×5 k-mesh, bands at 1 k-point): 54 s on 16 vCPUs (AMD EPYC).", "Our DFT code, r²SCAN single point with band energies (12 atoms, 5×5×5 k-mesh, bands at 4 k-points): 8 s on 4 vCPUs (AMD EPYC).", "Our DFT code, r²SCAN DFPT Γ-point phonons, permittivity and Born charges with their ground state (12 atoms, 147 k-points, further k-points of its own for the field's response): 42 s on 16 vCPUs (AMD EPYC).", "pydefect, finite-size charge corrections, 31 runs: 2 to 3 s each on 4 vCPUs, summing to 70 s.", "Its runs, timed or not, include those on the perfect crystal, and any on an element, but not those behind its hull of competing phases."]}}